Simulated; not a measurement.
{"formula": "In3AlAs4", "space_group": "P-43m", "property": "a dopant's or impurity's charge states, levels and formation energy", "of": {"defect": "Ga on In's site"}, "series": ["Guests on In's site in In3AlAs4 (P-43m)", "Ga on In's site in different crystals"], "results": {"r²SCAN+rVV10": {"method": {"name": "r²SCAN+rVV10 supercell at one k-point, searched from several starting structures in PBEsol, corrected for its size, and set against HSE06's band edges, with the energies of the states that are stable or nearly so from a larger supercell of 96 atoms at four k-points", "program": "VASP 6.6.1 for the supercells and the alignment of the band edges, and our DFT code for the host's permittivities, gap in HSE06 and competing phases, with our own scripts for the search, the relaxations and the size correction", "known_error": "As it's run here, against 16 measured levels of s and p elements on a site (12 in Si or Ge), this method was 0.09 eV off on average, or 7% of the gap (34% at worst), where guessing mid-gap is 31% off. That passed our mark. It gave no value for 2 more. The tests of the method as it's run here weren't blind: the calculation, and our rules for which values count, were refined after results on those cases had been seen, though nothing was fitted to them. Formation energies were checked only for 8 interstitial 3d metals in Si, and were 0.43 eV (16%) from measured ones on average, and mostly too low.", "formation_energies": "They are VASP's, all shifted by under 0.01 eV, which is our DFT code's difference from it on single points at a charge of 0, each with its own elements. That is because VASP's PAW files here are lighter."}, "values": {"host_band_gap_in_HSE06_eV": 1.04, "stable_charges": [0], "transition_levels": [], "formation_energy_with_fermi_level_at_valence_band_top_eV": {"0": 0.1}, "formation_energy_with_fermi_level_in_mid_gap_eV": 0.1, "growth_for_these_energies": {"favours_the_defect": "most", "chemical_potentials_from_elements_at_0_K_eV": {"Ga": -0.16, "In": 0.0}, "in_equilibrium_with": ["the phases into which the crystal would decompose, in its place", "solid InAs from the Materials Project", "solid GaAs from the Materials Project"]}}, "bader_charges": {"method": "Bader's partition of r²SCAN+rVV10's density in our DFT code, on VASP's structures and spins, in units of e. They are usually much smaller than formal charges.", "by_the_cell's_charge": {"0": {"guest": 0.78, "atom_that_it_replaces": 0.84, "nearest_neighbours": [{"element": "As", "count": 4, "mean_charge": -1.12, "in_the_perfect_crystal": -1.15}]}}}, "second_code": {"method": "Our DFT code repeated the stable states in r²SCAN+rVV10 as single points on VASP's structures and spins, with its own PAW files and its own energies of the elements. It then searched each for a lower electronic state, with the spin free and the atoms held. The structures, the band edges, any change in a larger supercell and any hydrogen-like estimate are taken from the first calculation, so those aren't checked.", "formation_energy_from_the_elements_in_mid_gap": {"VASP_eV": -0.06, "dft_eV": -0.06}, "search_by_charge": {"0": "It found no state more than 0.05 eV lower."}}}, "HSE06": {"method": {"name": "HSE06 supercell at one k-point, with the atoms relaxed from where r²SCAN+rVV10 left them after a search in PBEsol, and corrected for its size, with r²SCAN+rVV10's changes of energy in a larger supercell of 96 atoms at four k-points", "program": "Our DFT code, after the semilocal runs in VASP 6.6.1, with our own scripts for the search, the relaxations and the size correction", "known_error": "As it's run here, against 18 measured levels of s and p elements on a site (13 in Si or Ge), this method was 0.08 eV off on average, or 9% of the gap (36% at worst), and mostly too high, where guessing mid-gap is 32% off. That passed our mark. The tests of the method as it's run here weren't blind: the calculation, and our rules for which values count, were refined after results on those cases had been seen, though nothing was fitted to them."}, "values": {"host_band_gap_eV": 1.04, "stable_charges": [0], "transition_levels": []}}, "DD-RSH-CAM": {"method": {"name": "DD-RSH-CAM supercell at one k-point, with the atoms relaxed from where r²SCAN+rVV10 left them after a search in PBEsol, and corrected for its size, with r²SCAN+rVV10's changes of energy in a larger supercell of 96 atoms at four k-points", "program": "Our DFT code, after the semilocal runs in VASP 6.6.1, with our own scripts for the search, the relaxations and the size correction", "known_error": "As it's run here, against 16 measured levels of s and p elements on a site (13 in Si or Ge), this method was 0.10 eV off on average, or 10% of the gap (42% at worst), and mostly too high, where guessing mid-gap is 31% off. That passed our mark. It gave no value for 2 more. The tests of the method as it's run here weren't blind: the calculation, and our rules for which values count, were refined after results on those cases had been seen, though nothing was fitted to them."}, "values": {"host_band_gap_eV": 1.15, "stable_charges": [0], "transition_levels": []}}}, "agreement": "The functionals r²SCAN+rVV10, HSE06 and DD-RSH-CAM agree that this defect stays neutral, with no donor or acceptor level. These results aren't independent: the hybrids start from r²SCAN+rVV10's structures and spins, or from each other's, and try no other charge, and r²SCAN+rVV10 takes HSE06's band edges.", "formation_energy_from_the_elements_in_mid_gap": {"about": "The guest comes from its element at 0 K, and any atom that it replaces returns to its own, so no compound limits their chemical potentials. The Fermi level is in the middle of HSE06's gap, and each method has its own lowest charge there. The elements have r²SCAN's structures and magnetic orders in each method, but for weak moments and moves worth under 0.05 eV, and any change that r²SCAN found in a larger supercell is added in each. Unless it's noted otherwise, the r²SCAN and rev-vdW-DF2 values are VASP's, shifted by our DFT code's difference from it on single points in r²SCAN. The HSE06 value comes from the same code and supercells as its levels, with no dispersion forces. The rev-vdW-DF2 value comes from single points in VASP on r²SCAN's structures and spins, at each charge within 0.5 eV of the lowest in r²SCAN. HSE06's and rev-vdW-DF2's formation energies haven't been checked against measurements.", "r²SCAN+rVV10": {"program": "VASP, shifted towards our DFT code", "charge": 0, "energy_eV": -0.06}, "HSE06": {"program": "our DFT code", "charge": 0, "energy_eV": -0.17, "by_charge_with_fermi_level_at_valence_band_top_eV": {"0": -0.17}}, "rev-vdW-DF2": {"program": "VASP, shifted towards our DFT code", "charge": 0, "energy_eV": -0.31}, "agreement": {"on_the_sign": "too near zero to tell", "spread_eV": 0.25, "spread_as_percent_of_the_mean_size": 139}}, "explaining_quantities": {"about": "These are for the first supercell, and the charges that came out stable, except those whose energy is only an estimate. Each functional relaxes from the last one's structure, and stops once it's predicted to gain under 8 meV more (16 in r²SCAN, after its first step), so distances may be a few hundredths of an Å off its own minimum, or still the last one's. One k-point can split bonds that should be equal, by as much as 6% for a soft centre in a narrow gap, and so a splitting of that size doesn't show a real distortion. A guest's move off its site may be false too. Orbitals are Kohn–Sham ones at the supercell's one k-point, which misses the band edges, and count from that functional's own valence-band top with no correction for the cell's charge, so they aren't transition levels. The nearest atoms needn't all be bonded.", "host_band_edges_on_r²SCAN+rVV10's_structure_with_the_mean_potentials_aligned": {"r²SCAN+rVV10": {"valence_band_top_eV": 0.0, "conduction_band_bottom_eV": 0.74}, "HSE06": {"valence_band_top_eV": -0.17, "conduction_band_bottom_eV": 0.87}}, "host_static_permittivity_in_r²SCAN_principal_values": [13.6, 13.6, 13.6], "r²SCAN+rVV10": {"moments_and_shares": "within VASP's atomic spheres", "nearest_atoms_of_the_replaced_atom_Å": {"As": [2.62, 2.62, 2.62, 2.63]}, "by_charge": {"0": {"no_atom_moved_in_this_functional": true, "nearest_atoms_Å": {"As": [2.48, 2.48, 2.48, 2.48]}, "guest_off_its_site_Å": 0.01, "largest_move_of_a_host_atom_Å": 0.15, "the_cell's_moment_μB": 0, "highest_filled_orbital": {"eV": -0.46, "percent_on_the_guest": 1}, "lowest_empty_orbital": {"eV": 2.01, "percent_on_the_guest": 11}}}}, "HSE06": {"moments_and_shares": "Hirshfeld's and Voronoi's, in our DFT code", "nearest_atoms_of_the_replaced_atom_Å": {"As": [2.62, 2.62, 2.62, 2.63]}, "by_charge": {"0": {"no_atom_moved_in_this_functional": true, "nearest_atoms_Å": {"As": [2.48, 2.48, 2.48, 2.48]}, "guest_off_its_site_Å": 0.01, "largest_move_of_a_host_atom_Å": 0.15, "the_cell's_moment_μB": 0, "highest_filled_orbital": {"eV": -0.51, "percent_on_the_guest": 1}, "lowest_empty_orbital": {"eV": 2.39, "percent_on_the_guest": 5}}}}, "DD-RSH-CAM": {"moments_and_shares": "Hirshfeld's and Voronoi's, in our DFT code", "nearest_atoms_of_the_replaced_atom_Å": {"As": [2.62, 2.62, 2.62, 2.63]}, "by_charge": {"0": {"no_atom_moved_in_this_functional": true, "nearest_atoms_Å": {"As": [2.48, 2.48, 2.48, 2.48]}, "guest_off_its_site_Å": 0.01, "largest_move_of_a_host_atom_Å": 0.15, "the_cell's_moment_μB": 0, "highest_filled_orbital": {"eV": -0.5, "percent_on_the_guest": 1}, "lowest_empty_orbital": {"eV": 2.46, "percent_on_the_guest": 4}}}}}, "structure": {"host": {"relaxed_in": "r²SCAN+rVV10", "relaxed_by": "our DFT code", "cell": {"a": 5.973}, "sites": [["In", "3c", 0, 0.5, 0.5], ["Al", "1a", 0, 0, 0], ["As", "4e", 0.2392, 0.2392, 0.2392]], "starting_structure": "an ordered model of a disordered alloy, made by putting other elements into a structure from the Materials Project or the Crystallography Open Database and relaxing it with the learned potential PET-OMat"}, "defect_in_r²SCAN+rVV10": {"supercell_vectors_Å": [[-5.973, -5.973, 5.973], [-5.973, 5.973, 5.973], [-5.973, 0.0, -11.945]], "the_16_nearest_atoms_from_the_guest_by_charge_Å": {"0": [["As", -1.36, 1.46, -1.46], ["As", 1.35, 1.47, 1.47], ["As", 1.35, -1.47, -1.47], ["As", -1.36, -1.46, 1.47], ["Al", 0.01, 2.95, -2.95], ["Al", -0.01, -2.95, -2.94], ["Al", -0.01, 2.95, 2.95], ["Al", 0.01, -2.95, 2.95], ["In", 2.96, -2.96, 0.0], ["In", -2.96, 2.95, 0.01], ["In", 2.96, -0.01, 2.95], ["In", 2.97, 2.95, 0.0], ["In", -2.96, -2.96, 0.01], ["In", -2.97, 0.0, -2.96], ["In", 2.96, 0.0, -2.97], ["In", -2.97, 0.0, 2.97]]}}}, "notes": {"on all the methods": ["Charges from +2 to −2 were calculated, in a supercell of 48 atoms whose images lie 10.3 Å apart. There, at one mean-value k-point, away from Γ, VASP relaxed 23 defect structures with PBEsol, and then, with r²SCAN+rVV10, the best at each charge that the defect held. A relaxation stops, often at its first step in the second functional, once it is predicted to gain under 4 meV more in the first or 8 meV in the second (16 after its first step), and that gain is counted. One that runs out of steps may have up to 50 meV left. The size correction (after Kumagai and Oba) uses a static permittivity of 13.6. Of the structures in PBEsol, 4 began from random distortions, at a charge of 0. Where PBEsol left other forms near the best there, the lowest few were relaxed in r²SCAN+rVV10 too. That stage found no clearly lower state that is counted.", "At a charge of 0, it has 4 As at 2.48 Å, where In had 4 As at 2.63 Å.", "An electron that might trap itself beside it wasn't sought.", "Only the nearest neighbours are listed, so longer bonds may be left out.", "Every value leaves out spin–orbit coupling, which in r²SCAN+rVV10 narrows the host's gap by 0.10 eV (14%).", "The host was relaxed with its symmetry kept. On a coarser k-mesh that both codes took, VASP's gap with the supercell's PAW files differs from our DFT code's in HSE06 by −0.013 eV (−1.3%), and in DD-RSH-CAM by −0.074 eV (−6.4%). The conduction-band bottom is set by our DFT code's gap, so depths below it from VASP's cells would change by as much against VASP's own.", "DD-RSH-CAM's share of exact exchange comes from the electronic permittivity in r²SCAN, and wasn't made self-consistent. Fitted to the screening in the random-phase approximation on r²SCAN's bands, its inverse range is 1.17 Å⁻¹.", "The search can still miss a lower structure. In 91 settled defects of a random sample, twelve further random starting structures at each charge that they held lowered the least energy at some Fermi level by over 0.1 eV in 11, in r²SCAN's first supercell. The median of those falls was 0.4 eV (17% of the gap), and the largest 1.9 eV. Counting unstable charges too, 27 of 424 states fell by over 0.1 eV. This record's values include no such further random structures.", "To scale any error here, 0.1 eV is 9.6% of this crystal's gap in HSE06. The tests and other runs of ours that the methods' notes cite mostly used earlier builds of the programs."], "on r²SCAN+rVV10": ["Aligned by the mean electrostatic potential, HSE06's valence-band top lies 0.17 eV below r²SCAN+rVV10's, and its conduction-band bottom 0.13 eV above r²SCAN+rVV10's, whose gap is 0.74 eV with the supercell's settings. Unless it is said below, a deep level stays put while those edges move, so its depth changes by that edge's shift.", "With r²SCAN+rVV10, VASP also relaxed the states that are stable or nearly so in a larger supercell, of 96 atoms whose images lie 14.6 Å apart, and corrected them likewise. That changed their energies by +0.01 eV at 0. In that cell they and the perfect crystal were last relaxed with four k-points in place of one, which by itself changed their energies by up to 0.01 eV. The results include those changes, while the structures are the first cell's. Any other charge takes the change of the nearest one that was repeated. Counting from the valence-band top, the first cell alone gave no level in the gap.", "The defect is neutral at every Fermi level, with no level in the gap.", "These energies put the crystal 8 meV per atom above its competing phases of other formulas, which is within the functional's error, so it is taken as level with them, which narrows the chemical potentials' range or fixes them.", "With the Fermi level at the valence-band top, the formation energy is 1.91 eV at a charge of +2 and 4.88 eV at −2. By these runs those charges are never stable, and in a larger cell the defect may not keep them.", "The chemical potentials rest on energies at 0 K in r²SCAN+rVV10, by our DFT code, of the elements, the host and any competing phases, each relaxed within its symmetry and searched for lower magnetic states in small cells. Those phases were picked from lists of known and predicted crystals by earlier calculations and learned potentials' estimates, so one may have been missed. Unmeasured cells that seem to be only the host with a little of the guest weren't counted.", "The formation energy depends only on the difference between the two chemical potentials, and other pairs may give the same."], "on HSE06": ["Our DFT code then relaxed the perfect cell and three of the defect's structures in HSE06, on the same lattice but without dispersion forces. The perfect cell's atoms hardly moved. The valence-band top and the gap of 1.04 eV are HSE06's by our DFT code for the crystal's own cell, whose atoms were relaxed likewise, but on a k-mesh and with its symmetry kept. That hardly changed the gap.", "At each structure's end our DFT code searched for a lower electronic state, with the net spin free. The atoms were held in that search, so it can miss a state that is lower only once they have moved. For the states that count it found none more than 0.03 eV lower.", "With r²SCAN+rVV10, VASP also relaxed the states that are stable or nearly so in a larger supercell, of 96 atoms whose images lie 14.6 Å apart, and corrected them likewise. That changed their energies by +0.01 eV at 0. In that cell they and the perfect crystal were last relaxed with four k-points in place of one, which by itself changed their energies by up to 0.01 eV. HSE06 wasn't run in that cell, and its energies at those charges are given the same changes. Any other charge takes the change of the nearest one that was repeated.", "The defect is neutral at every Fermi level, with no level found in the gap. No positive state was found to be stable in the gap. No negative state was found to be stable in the gap.", "Counting from the valence-band top, the study from r²SCAN+rVV10's energies, in the same gap, has no level in the gap.", "The defect's own relaxation in HSE06 gained 0.03 eV at +2, 0.00 eV at 0 and 0.01 eV at −2."], "on DD-RSH-CAM": ["Our DFT code then relaxed the perfect cell and three of the defect's structures in DD-RSH-CAM, on the same lattice but without dispersion forces. The perfect cell's atoms hardly moved. The valence-band top and the gap of 1.15 eV are DD-RSH-CAM's by our DFT code for the crystal's own cell, whose atoms were relaxed likewise, but on a k-mesh and with its symmetry kept. That hardly changed the gap. DD-RSH-CAM's share of exact exchange falls from 100% at short range to 9% at long range, which is the inverse of the crystal's electronic permittivity, and is half way between at 0.4 Å.", "At each structure's end our DFT code searched for a lower electronic state, with the net spin free. The atoms were held in that search, so it can miss a state that is lower only once they have moved. For the states that count it found none more than 0.03 eV lower.", "With r²SCAN+rVV10, VASP also relaxed the states that are stable or nearly so in a larger supercell, of 96 atoms whose images lie 14.6 Å apart, and corrected them likewise. That changed their energies by +0.01 eV at 0. In that cell they and the perfect crystal were last relaxed with four k-points in place of one, which by itself changed their energies by up to 0.01 eV. DD-RSH-CAM wasn't run in that cell, and its energies at those charges are given the same changes. Any other charge takes the change of the nearest one that was repeated.", "The defect is neutral at every Fermi level, with no level found in the gap. No positive state was found to be stable in the gap. No negative state was found to be stable in the gap.", "Counting from the valence-band top, the study from r²SCAN+rVV10's energies, in HSE06's gap of 1.0 eV, has no level in the gap.", "The defect's own relaxation in DD-RSH-CAM gained 0.02 eV at +2, 0.00 eV at 0 and 0.01 eV at −2."]}, "run_times": ["HSE06 single point, with a search for lower states, in our DFT code (48 atoms): 138 s on 8 vCPUs (AMD EPYC).", "HSE06 relaxation, with a search for lower states, in our DFT code, 4 runs (48 atoms): 60 to 266 s each on 8 vCPUs (AMD EPYC).", "HSE06 band edges of the host in our DFT code (8 atoms): 7 s on 16 vCPUs (AMD EPYC).", "HSE06 relaxation of the host's own cell in our DFT code (8 atoms): 22 s on 8 vCPUs (Intel Xeon).", "HSE06 band edges of the host in our DFT code (8 atoms): 18 s on 8 vCPUs (AMD EPYC).", "DD-RSH-CAM single point, with a search for lower states, in our DFT code (48 atoms): 179 s on 8 vCPUs (AMD EPYC).", "DD-RSH-CAM relaxation, with a search for lower states, in our DFT code, 4 runs (48 atoms): 82 to 408 s each on 8 vCPUs (AMD EPYC, Intel Xeon).", "DD-RSH-CAM band edges of the host in our DFT code (8 atoms): 8 s on 16 vCPUs (AMD EPYC).", "DD-RSH-CAM relaxation of the host's own cell in our DFT code (8 atoms): 57 s on 8 vCPUs (Intel Xeon).", "DD-RSH-CAM band edges of the host in our DFT code (8 atoms): 63 s on 8 vCPUs (Intel Xeon).", "HSE06 single point of a reference in our DFT code, 2 runs (1 to 4 atoms): 15 to 23 s each on 8 vCPUs (AMD EPYC).", "r²SCAN+rVV10 single point, with a search for lower states, in our DFT code, 2 runs (48 atoms): 31 to 60 s each on 8 vCPUs (AMD EPYC, Intel Xeon).", "r²SCAN+rVV10 single point of a reference in our DFT code, 2 runs (1 to 4 atoms): 3 s each on 8 vCPUs (AMD EPYC)."]}